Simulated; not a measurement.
{"formula": "Cs2Li2CdCl6", "space_group": "C2/m", "property": "effective masses", "method": {"name": "r²SCAN+rVV10 without spin–orbit coupling or phonons, as the bare bands' conductivity masses, averaged over each edge's carriers at 300 K", "program": "The DFT code and BoltzTraP2 26.3.1", "known_error": "In our tests against HSE06 with spin–orbit coupling, r²SCAN's mean masses were 8% off for the electrons of 12 semiconductors and 13% off for the holes of nine, which were mostly too light."}, "notes": ["A carrier's mass is the harmonic mean over directions.", "The distance to the next band is the least at one k-point, among the states within 0.1 eV of the edge.", "Values are capped at 50 mₑ. A heavier mass is only rough, and the interpolation's noise can make it far too light.", "Coordinates of k are in the reciprocal axes of the conventional cell.", "The remaining notes are on the crystal's structure and ground state.", "The gap of a halide in r²SCAN+rVV10 is typically 25 to 35% too narrow, by our tests."], "structure": {"cell": {"a": 12.863, "b": 7.32, "c": 7.451, "beta": 117.68}, "sites": [["Cs", "4i", 0.2237, 0, 0.6865], ["Li", "4i", 0.4212, 0, 0.2471], ["Cd", "2a", 0, 0, 0], ["Cl", "4i", 0.2334, 0, 0.1779], ["Cl", "8j", 0.0211, 0.245, 0.2692]], "relaxed_in": "r²SCAN+rVV10", "starting_structure": "a calculated one from the Alexandria database"}, "values": {"electron_mass_mₑ": 0.52, "electron_masses_by_direction_mₑ": {"at 6° from the normal to the ab plane": 0.41, "along b": 0.49, "at 6° from a": 0.8}, "electron_density_of_states_mass_mₑ": 0.53, "effective_density_of_conduction_states_at_300_K_per_cm3": 9.7e+18, "conduction_bottom_at": "Γ", "distance_to_the_next_conduction_band_eV": 1.61, "hole_mass_mₑ": 1.9, "hole_masses_by_direction_mₑ": {"along c": 0.73, "along b": 5.3, "normal to the bc plane": "over 50"}, "hole_density_of_states_mass_mₑ": 5.1, "effective_density_of_valence_states_at_300_K_per_cm3": 2.9e+20, "valence_top_at": "zone-boundary point k = (1, 0, 0)", "distance_to_the_next_valence_band_eV": 0.06}, "ground_state": {"method": "r²SCAN+rVV10", "program": "dft", "energy_above_hull_meV_per_atom": 61, "magnetic_order": "none"}, "notes_on_the_results": {"notes": ["The valence band comes within 0.02 eV of its top at Γ too.", "Holes, whose edge lies at the zone-boundary point k = (1, 0, 0): 0.73 mₑ along c, 5.31 along b and 470 normal to the bc plane, with a harmonic mean of 1.92. Their band comes within 0.02 eV of that edge at Γ, where the gap counts as direct. Their density-of-states mass, with all bands and valleys, is 5.12 mₑ. At the edge's own wavevector, the next band lies 0.20 eV lower. Among the states within 0.1 eV of the edge, that vertical distance falls to about 0.06 eV."]}, "run_times": {"this_property": ["r²SCAN+rVV10 single point with band energies, 5 runs (11 atoms, 30 k-points): from 8 s (bands at 55 k-points) to 14 s (bands at 265 k-points) on 16 vCPUs (Intel Xeon), summing to 59 s.", "r²SCAN+rVV10 single point with band energies (11 atoms, 30 k-points, bands at 5 k-points): 8 s on 4 vCPUs (Intel Xeon).", "BoltzTraP2, band interpolation and Boltzmann transport (11 atoms, 8 bands, 582 irreducible k-points): 41 s on 4 vCPUs (AMD EPYC).", "Together these used 19 vCPU-minutes."]}}